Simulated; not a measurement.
{"formula": "BaNd2PtO5", "space_group": "P4/mbm", "property": "surface energy and band edges", "of": {"face": "(1 0 1)", "termination": "Nd, with 2 O at 0.28 Å beneath it as cut"}, "method": {"name": "r²SCAN on a slab, with HSE06 for the band edges that are marked so", "program": "our DFT code", "known_error": "In our tests on ten faces, ionisation energies were on average 0.4 eV off in HSE06 and 0.8 in r²SCAN, and up to 1.1 and 1.7 too low (MgO), and seven faces' affinities 0.3 and 0.4 eV off on average, and up to 0.9 and 1.2; the surface energy is untested."}, "notes": ["The band edges are the crystal's own, and leave out the face's states in the gap.", "The cut breaks 13.1 Nd–O (2.32 to 2.59 Å), 9.8 Ba–O (2.97 to 3.02 Å) and 3.3 Pt–O (2.01 Å) bonds per nm², for the two new faces together.", "The band edges leave out the 4f levels of Nd, which may really lie in the gap and set the ionisation energy or the affinity.", "The slab is bare and stoichiometric. A learned potential (PET-OMat) chose its cut and starting positions, from which r²SCAN relaxed it, with its middle held. A reconstruction may have been missed.", "The remaining notes are on the crystal's structure and ground state.", "Nd is calculated as trivalent, with its 4f electrons held in the core, so their moment and levels are left out. Its PAW file is pslibrary's, regenerated with an added f projector that was set by agreement with VASP.", "The gap in r²SCAN is usually too narrow, but the 4f levels that are left out, above all Pr's and Tb's, can really lie inside a wide gap, and make the real one narrower still.", "With spin–orbit coupling a gap in r²SCAN is usually too narrow, so it needn't be nearer the real one than the gap without.", "The ground state's values with spin–orbit coupling are our DFT code's without it, plus the changes that VASP finds in r²SCAN, since our DFT code can't add it with our PAW files that hold 4f electrons in the core."], "caution": "The crystal's structure or ground state is in some doubt; see the notes after the results.", "structure": {"cell": {"a": 6.781, "c": 5.937}, "sites": [["Ba", "2a", 0, 0, 0], ["Nd", "4h", 0.1732, 0.6732, 0.5], ["Pt", "2d", 0, 0.5, 0], ["O", "2b", 0, 0, 0.5], ["O", "8k", 0.3603, 0.8603, 0.2525]], "relaxed_in": "r²SCAN", "starting_structure": "a measured one from the Crystallography Open Database", "slab": {"atoms": 90, "thickness_A": 22.3, "surface_cell": {"a": 6.78, "b": 9.01, "gamma": 90.0}}}, "values": {"surface_energy_J_per_m2": 1.31, "ionisation_energy_eV": 4.09, "electron_affinity_eV": 1.27, "ionisation_energy_hse06_eV": 4.78, "electron_affinity_hse06_eV": 1.01, "gap_at_face_eV": 1.29, "empty_surface_states_below_conduction_bottom_eV": 1.54, "tensile_surface_stress_averaged_over_directions_N_per_m": 1.3, "outer_atoms_move_out_from_slab_middle_A": {"Nd": -0.25}}, "ground_state": {"method": "r²SCAN", "program": "our DFT code", "energy_above_hull_meV_per_atom": 0, "magnetic_order_without_4f_moments": "none"}, "notes_on_the_results": {"notes": ["The values leave out spin–orbit coupling, which takes the crystal's gap from 2.82 to 2.69 eV, and can move both band edges.", "The remaining notes are on the crystal's structure and ground state.", "The crystal's relaxation began in space group P-4b2 with 18 atoms in the primitive cell, and ended within 0.03 Å of the higher symmetry of space group P4/mbm.", "The ground state's band edges weren't searched for again with spin–orbit coupling, so its gap with that may be too wide."]}, "run_times": {"this_property": ["The learned potential PET-OMat, first guess at the structure, which DFT may not use (18 atoms): 11 s on 4 vCPUs (AMD EPYC).", "The learned potential PET-OMat, screening and relaxations of candidate slabs, 3 runs (at most 128 atoms): from 1.8 min (1 face) to 7.3 min (13 faces) on 16 vCPUs (AMD EPYC), summing to 11 min.", "Our DFT code, r²SCAN relaxation in a fixed cell, 8 runs (cell with vacuum): from 23 s (36 atoms, 9 k-points, 6 steps) to 1.7 min (108 atoms, 6 k-points, 7 steps) on 16 vCPUs (AMD EPYC), summing to 7.2 min.", "Our DFT code, r²SCAN single point, 9 runs (cell with vacuum): from 18 s (72 atoms, 2 k-points) to 82 s (108 atoms, 6 k-points) on 16 vCPUs (AMD EPYC), summing to 6.3 min.", "Our DFT code, r²SCAN single point, 8 runs: from 11 s (18 atoms, 48 k-points) to 48 s (54 atoms, 4 k-points, cell with vacuum) on 4 vCPUs (AMD EPYC), summing to 3.7 min.", "Our DFT code, r²SCAN single point with band energies, 4 runs (cell with vacuum): from 50 s (54 atoms, 25 k-points, bands at 22 k-points) to 2.5 min (108 atoms, 6 k-points, bands at 14 k-points) on 16 vCPUs (AMD EPYC), summing to 6.4 min.", "Our DFT code, r²SCAN single point with band energies, 2 runs (18 atoms, 36 k-points, bands at 1 k-point): 10 to 16 s each on 4 vCPUs (AMD EPYC).", "Our DFT code, HSE06 single point with band energies (18 atoms, 36 k-points, bands at 3 k-points): 1.9 min on 16 vCPUs (AMD EPYC).", "Our DFT code, HSE06 single point, 4 runs (cell with vacuum): from 6.0 min (36 atoms, 9 k-points) to 89 min (54 atoms, 4 k-points) on 16 vCPUs (AMD EPYC), summing to 2.3 h.", "Together these used 45 vCPU-hours.", "These runs were for 4 cuts of its faces together."]}}